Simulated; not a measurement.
{"formula": "Rb2OsF6", "space_group": "I4/mmm", "property": "band gap", "method": {"name": "HSE06, without phonons or spin–orbit coupling", "program": "dft", "known_error": "In our one test on a magnet of a 4d or 5d metal HSE06's gap was about 2 eV wider than the measured one, and in 44 magnetic insulators of 3d metals it missed by 0.7 eV on average."}, "notes": ["Whether the gap is direct is judged in the zone of the magnetic cell, which is twice as large as the crystal's primitive cell and folds its bands.", "Spin–orbit coupling, which is left out, may change this gap.", "The remaining notes are on the crystal's structure and ground state.", "The magnetic orders were compared without spin–orbit coupling, which is strong on Os, and can change which is lowest.", "r²SCAN can choose the wrong magnetic order, or give one to a crystal that really has none."], "caution": "The crystal's structure or ground state is in some doubt; see the notes after the results.", "values": {"band_gap_eV": 2.34, "gap_type": "direct", "least_direct_gap_eV": 2.34, "band_gap_with_spin_orbit_eV": null}, "structure": {"cell": {"a": 6.23, "c": 8.204}, "sites": [["Rb", "4d", 0, 0.5, 0.25], ["Os", "2a", 0, 0, 0], ["F", "4e", 0, 0, 0.2324], ["F", "8h", 0.2239, 0.2239, 0]], "relaxed_in": "r²SCAN", "starting_structure": "a calculated one from the Alexandria database"}, "ground_state": {"method": "r²SCAN", "program": "dft", "energy_above_hull_meV_per_atom": 21, "band_gap_eV": 0.77, "band_gap_with_spin_orbit_eV": 0.35, "magnetic_order": "antiferromagnetic"}, "notes_on_the_results": {"notes": ["HSE06 with spin–orbit coupling isn't set up here for magnets. The change that the coupling makes in r²SCAN would leave a gap of 1.92 eV, but what it does to this partly filled shell there needn't hold in HSE06.", "The remaining notes are on the crystal's structure and ground state.", "The crystal's relaxation began in space group Fm-3m with 9 atoms in the primitive cell, and didn't keep that symmetry.", "The crystal lies 21 meV per atom above another structure of this formula, one built by analogy with a form of Rb₂ReF₆, in space group P-3m1.", "By the formula's charges, its Os has four 5d electrons, and in an octahedron spin–orbit coupling usually leaves such an ion with no moment (J = 0). So the real crystal may well have no moments on Os, and no order of them. In our tests K₂OsBr₆ and Ba₂YIrO₆ kept their moments even with the coupling, though both are really non-magnetic (Warzanowski et al., doi:10.1103/PhysRevB.108.125120, 2023; and Hammerath et al., arXiv:1707.06027, 2017)."]}, "run_times": {"this_property": ["HSE06 single point (18 atoms, 32 k-points, spin-polarised): 26 s on 16 vCPUs (Intel Xeon)."]}}